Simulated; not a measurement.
{"step": "CH3C(C)CH2* → CH3C(C)CH* + H*", "face": "Mo₅Si₃(110)", "about": "Part of a network of reactions for the thermal atomic layer deposition of Mo5Si3 on itself. The slab was cut from the crystal at rev-vdW-DF2's lattice (a = 9.661, c = 4.905 Å), and is 6.8 Å thick, with its lowest 39% of atoms held and Si outermost. In rev-vdW-DF2 it had the lowest surface energy of 18 endings of 3 low-index faces that aren't polar, each in its smallest cell, at chemical potentials midway between those of the film's equilibria with its two neighbouring solids. In rev-vdW-DF2's tests of this slab with Cl, CO and an adatom, a finer k-mesh than the energies' moved an energy of adsorption by up to 0.01 eV (0.7%), a wider cell (where the site was the same) by 0.010 eV (0.5%), and more held layers by 0.11 eV (5.8%), where the percentages are of those energies' mean size.", "method": "Plane-wave PAW DFT in our DFT code. rev-vdW-DF2 made the structures and vibrations, from starts that learned potentials proposed, and r²SCAN+rVV10, optB88-vdW and RPBE are single points on those structures. optB88-vdW is close kin to rev-vdW-DF2, so their agreement shows little, and RPBE has no dispersion, so it binds large fragments too weakly. A star marks what is adsorbed. Each fragment is alone in its cell on a clean face, where a film that grows is crowded and rough. Energies are electronic, with no zero-point energy unless they say so. The slab is Mo30Si24, with its lowest 21 atoms held, in a cell of 1.01 nm² by 22.5 Å, with a dipole correction. Its k-mesh is 2×2 shifted for structures and 3×3 for energies, which are extrapolated from a Gaussian smearing of 0.2 eV. Each energy had a search for lower electronic states. rev-vdW-DF2's also tested for a magnet, and the other methods have spin only where it found one. Wavenumbers are with the slab held still, so by the reduced mass the stretch of a bond to one of its atoms is too low, by up to about half where that atom is much the lighter. Reactants and products are each at their lowest found, and apart, from runs that aren't among those timed here. Atoms count as bonded within 1.22 times the sum of their covalent radii plus 0.1 Å, and hollows of different stacking aren't told apart.", "search": "The learned potential PET-MAD began 18 scans and 40 guesses with the bonds half made, and refined the lowest, which it also tried at 24 other places. Another learned potential climbed from 32 copies of the lowest tops. DFT tried 4 of the lowest paths, and a lower one may exist. Moves between sites and conformers are taken to be faster than the step. One calculator jumped between all these structures, which is the likely cause of any warning on its trajectory's energy.", "known_errors": ["Against 15 barriers of small molecules on Ru, Rh, Ir and NiAl, derived from measurements (three are those of functionals that match molecular beams, one of them RPBE), the mean absolute error was 0.41 eV (46% of the mean size) in rev-vdW-DF2, 0.50 (55%) in r²SCAN+rVV10, 0.35 (39%) in optB88-vdW and 0.16 (18%) in RPBE. On average rev-vdW-DF2 put the 7 from the gas 0.56 eV (77%) too low, the 5 splittings on the surface 0.29 eV (31%) too low and the 3 recombinations 0.28 eV (22%) too high. In rev-vdW-DF2, 29 differences between them of over 0.2 eV (0.87 on average) were 58% off, and 86% had the right sign. So rev-vdW-DF2 missed our pass mark (0.2 eV and 25%, with differences under 50% off and 85% right in sign). RPBE met it. Trends between faces are barely tested. No measured case had a halogen, a precursor or a large ligand, or was on Mo or a silicide.", "A random 162 steps were searched again on PET-MAD alone, about three times as hard and from another seed. In rev-vdW-DF2 its top was over 0.1 eV lower (about 14% of a typical barrier) in 24, and that much higher in 11. Only 10 of the lower ones were converged saddles that lead to the products, and those were at most 0.5 eV lower.", "As a test of the program alone, VASP made r²SCAN+rVV10 single points on the same structures for 1099 steps of smaller fragments without spin. Its barriers differed from our DFT code's by a mean 0.004 eV (0.6% of their mean size), and by at most 0.03."], "outcome": "The top is a saddle that was converged on DFT's forces, with a negative curvature along its mode. DFT relaxations from its two sides gave the structures before and after it. Those could stop at 0.05 eV/Å, so either may be a shelf and no true minimum.", "top_above_the_reactants_eV": {"rev-vdW-DF2": 1.33, "r²SCAN+rVV10": 1.38, "optB88-vdW": 1.34, "RPBE": 1.18, "range": "0.20 eV, 15% of their mean size (0.05 eV without RPBE)"}, "reaction_energy_eV": {"rev-vdW-DF2": 0.13, "r²SCAN+rVV10": 0.06, "optB88-vdW": 0.16, "RPBE": 0.17, "range": "0.11 eV, 85% of their mean size (0.10 eV without RPBE)", "signs": "agree"}, "rates": {"about": "By transition-state theory, at kT/h over the highest in free energy of the top and the two sides, with no tunnelling, diffusion or count of equivalent paths. Where two fragments meet, a constant is per site, and is to be multiplied by both coverages. The adsorbate's atoms vibrate harmonically on a rigid slab, with imaginary modes and those under 50 cm⁻¹ raised to that, which understates the entropy of what is loosely bound.", "°C": [200, 300, 400], "forward": {"rev-vdW-DF2_zero_point_change_to_the_top_eV": -0.19, "rev-vdW-DF2_prefactor_over_the_top_at_300_°C_per_s": "3.7e+13", "log10_rate_constant_per_s": {"rev-vdW-DF2": [1.3, 3.6, 5.1], "r²SCAN+rVV10": [0.8, 3.1, 4.7], "optB88-vdW": [1.2, 3.5, 5.1], "RPBE": [3.0, 4.9, 6.3], "range": [2.2, 1.8, 1.6], "range_without_RPBE": [0.5, 0.5, 0.4]}}, "backward": {"rev-vdW-DF2_zero_point_change_to_the_top_eV": -0.08, "rev-vdW-DF2_prefactor_over_the_top_at_300_°C_per_s": "1.9e+13", "log10_rate_constant_per_s": {"rev-vdW-DF2": [1.3, 3.5, 5.0], "r²SCAN+rVV10": [-0.1, 2.3, 4.0], "optB88-vdW": [1.5, 3.6, 5.1], "RPBE": [3.3, 5.1, 6.4], "range": [3.4, 2.8, 2.4], "range_without_RPBE": [1.6, 1.3, 1.1]}}}, "in_rev-vdW-DF2": {"apart": {"CH3C(C)CH2*": "C to 2 Mo and 1 Si; C to 1 Mo; C to 1 Si", "CH3C(C)CH*": "C to 2 Mo and 1 Si; C to 1 Mo; C to 1 Mo and 1 Si", "H*": "H to 2 Mo"}, "along_the_path": {"before": {"eV_against_the_top_on_the_structures_mesh": -0.87, "parting_C3–H5_Å": 1.11, "bonded": "C to 2 Mo and 1 Si; C to 1 Si"}, "top": {"eV_against_the_top_on_the_structures_mesh": 0.0, "parting_C3–H5_Å": 1.53, "bonded": "C to 2 Mo and 1 Si; C to 1 Si; H to 1 Si"}, "after": {"eV_against_the_top_on_the_structures_mesh": -0.64, "parting_C3–H5_Å": 2.78, "bonded": "C to 2 Mo and 1 Si; C to 1 Si; H to 1 Si"}}, "at_the_top": {"bonds_to_the_slab_Å": {"C1–Si(s)": [2.03], "C1–Mo(s)": [2.1, 2.14], "C3–Si(s)": [1.92], "H5–Si(s)": [1.75]}, "own_bonds_Å": {"C1–C2": 1.44, "C2–C3": 1.42, "C3–H4": 1.1, "C2–C6": 1.51, "C6–H7": 1.1, "C6–H8": 1.1, "C6–H9": 1.1}, "bader_charge_e": -1.78, "bader_charges_e": {"C1": -1.07, "C2": 0.03, "C3": -0.7, "H4": 0.03, "H5": -0.14, "C6": 0.03, "H7": 0.02, "H8": 0.02, "H9": 0.01}, "work_function_eV": {"clean": 4.92, "with_it": 4.41}, "d_band_centre_of_the_bonded_atoms_when_clean_eV": -0.32, "largest_move_of_a_slab_atom_Å": 0.19, "wavenumbers_cm-1": "1264i 62 112 177 262 282 310 360 533 575 657 730 872 916 985 994 1099 1139 1274 1313 1343 1415 1429 2926 2976 3005 3026", "structure_Å": "C1 0.00 0.00 0.37; C2 0.30 0.65 1.61; C3 1.28 1.67 1.68; H4 1.41 2.19 2.64; H5 2.64 1.00 1.43; C6 -0.36 0.14 2.87; H7 -0.03 -0.89 3.07; H8 -1.45 0.10 2.72; H9 -0.14 0.77 3.74; Si(s) -1.34 0.94 -0.83; Mo(s) 1.42 0.19 -1.16; Mo(s) -0.49 -1.71 -0.83; Si(s) 1.74 2.59 0.05; Si(s) 3.74 0.84 0.07"}}, "run_times": ["a search for a fragment's poses with the learned potential PET-MAD (63 atoms): 395 s on 16 vCPUs (Intel Xeon).", "a search for a step's saddles with the learned potential PET-MAD (63 atoms): 908 s on 16 vCPUs (AMD EPYC).", "rev-vdW-DF2 search for a saddle and its ends in our DFT code, with the learned potential PET-MAD choosing the steps, 2 runs (63 atoms): 435 to 907 s each on 16 vCPUs (Intel Xeon).", "rev-vdW-DF2 relaxation of a slab in our DFT code (54 atoms): 20 s on 16 vCPUs (AMD EPYC).", "rev-vdW-DF2 single point on a slab in our DFT code, with a search for lower electronic states, 3 runs (54 to 63 atoms): 14 to 142 s each on 16 vCPUs (AMD EPYC, Intel Xeon).", "r²SCAN+rVV10 single point on a slab in our DFT code, with a search for lower electronic states, 2 runs (54 to 63 atoms): 63 to 105 s each on 16 vCPUs (AMD EPYC, Intel Xeon).", "optB88-vdW single point on a slab in our DFT code, with a search for lower electronic states, 2 runs (54 to 63 atoms): 19 to 42 s each on 16 vCPUs (AMD EPYC, Intel Xeon).", "RPBE single point on a slab in our DFT code, with a search for lower electronic states, 2 runs (54 to 63 atoms): 16 to 24 s each on 16 vCPUs (AMD EPYC).", "searches for saddles and their ends with a learned potential, and not DFT (63 atoms): 21 s on one shared H100.", "rev-vdW-DF2 force constants of an adsorbate by finite differences in our DFT code, 2 runs (63 atoms): 458 to 571 s each on 16 vCPUs (Intel Xeon)."]}